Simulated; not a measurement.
{"formula": "B4O5F2", "space_group": "C2/m", "property": "Bader charges", "method": {"name": "r²SCAN+rVV10, with Bader's analysis of the density", "program": "our DFT code", "known_error": "In our tests on over 100 crystals, our DFT code's and VASP's mean charges of an element differed by 0.01 e in the median, and by about 0.3 e at most, in perchlorates, where our DFT code's match a calculation with all the electrons."}, "notes": ["A Bader charge is not an oxidation state: in a salt it's usually smaller, and in an alloy it also counts how the atoms share the space.", "Our own script averages the atoms' charges, and gives any maximum of the density on a bond between two like atoms of a non-metal or metalloid to those atoms.", "The remaining notes are on the crystal's structure and ground state.", "The gap in r²SCAN+rVV10 is typically 20 to 30% too narrow, by our tests."], "structure": {"cell": {"a": 10.336, "b": 4.72, "c": 6.924, "beta": 133.95}, "sites": [["B", "4i", 0.0323, 0, 0.8412], ["B", "4i", 0.4807, 0, 0.7446], ["O", "2a", 0, 0, 0], ["O", "8j", 0.0526, 0.2495, 0.7635], ["F", "4i", 0.3299, 0, 0.6958]], "relaxed_in": "r²SCAN+rVV10", "starting_structure": "a calculated one from the Alexandria database"}, "values": {"mean_charges_e": {"B": 2.46, "O": -1.63, "F": -0.86}, "mean_basin_volumes_Å3": {"B": 1.5, "O": 16.7, "F": 15.7}}, "ground_state": {"method": "r²SCAN+rVV10", "program": "our DFT code", "energy_above_hull_meV_per_atom": 74, "magnetic_order": "none"}, "run_times": {"this_property": ["Our DFT code, r²SCAN+rVV10 single point with Bader charges (11 atoms, 320 k-points): 7 s on 16 vCPUs (AMD EPYC)."]}}